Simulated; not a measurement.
{"formula": "Sn3O4", "space_group": "P2_1/c", "property": "point defect", "of": {"defect": "Sn vacancy", "site": ["Sn", "4e", 0.3263, 0.0018, 0.7091]}, "method": {"name": "r²SCAN+rVV10 supercell at one k-point, searched from several starting structures in PBEsol, corrected for its size, and set against HSE06's band edges, with the energies of the states that are stable or nearly so from a larger supercell of 112 atoms", "program": "VASP 6.6.1, with our DFT code for the band edges and the permittivity, and pydefect 0.10.1 for the correction", "known_error": "This sort of defect wasn't checked systematically, but donors' levels deeper than 0.1 eV were 0.4 eV from measured ones on average, and anion vacancies' 0.6 eV; formation energies were 0.5 eV off for Schottky and Frenkel pairs, nearly all in halides, and a like calculation of neutral oxygen vacancies was 0.8 eV off; those tests had no larger supercell."}, "notes": ["Two or more of the vacancy's holes can bond the anions around it in many ways, and the search began from few of those. In our tests on cations' vacancies a wider one lowered some states by over 1 eV, and changed the stable charges of 25 of 38, mostly by adding a positive one low in the gap. So at the charges that hold that many holes the energy may be too high, and a stable charge or a level may be missing or wrong. Whether a charge more positive than −1 is stable isn't known, since that turns on an energy that this method can't give.", "O₂ is taken as no richer than at 1000 K and 1 bar, and all else is at 0 K.", "An element's sites are numbered in the order in which the structure lists them. HSE06 often makes so wide a gap too narrow, by a few tenths of an eV or, in the widest, by over 2 eV, so levels may lie further from one edge or both than is given, and one just inside the true gap may be missed. The edges' error also passes into the formation energies of charged states, and of those with a shallow or localised carrier.", "The remaining notes are on the crystal's structure and ground state.", "The gap in r²SCAN+rVV10 is typically 20 to 30% too narrow, by our tests."], "caution": "Some of these results are doubtful; see the notes after them.", "structure": {"cell": {"a": 8.142, "b": 4.843, "c": 5.751, "beta": 94.85}, "sites": [["Sn", "2a", 0, 0, 0], ["Sn", "4e", 0.3263, 0.0018, 0.7091], ["O", "4e", 0.0965, 0.1975, 0.7245], ["O", "4e", 0.2313, 0.6802, 0.5028]], "relaxed_in": "r²SCAN+rVV10", "starting_structure": "a calculated one from the Materials Cloud three-dimensional crystals database, as copied in the data set Massive Atomic Diversity"}, "values": {"host_band_gap_eV": 2.49, "stable_charges": [-1, -2], "further_charges_may_be_stable": true, "transition_levels": [{"charges": "-1/-2", "above_valence_band_eV": null, "below_conduction_band_eV": null}], "formation_energy_with_fermi_level_at_valence_band_top_eV": {"-1": null, "-2": 6.16}, "formation_energy_with_fermi_level_in_mid_gap_eV": 3.67, "growth_for_these_energies": {"favours_the_defect": "most", "chemical_potentials_from_elements_at_0_K_eV": {"Sn": 0.0}, "in_equilibrium_with": ["the phases into which the crystal would decompose, in its place", "solid SnO₂ from the Materials Project"]}}, "ground_state": {"method": "r²SCAN+rVV10", "program": "our DFT code", "energy_above_hull_meV_per_atom": 25, "magnetic_order": "none"}, "notes_on_the_results": {"notes": ["Charges from +2 to −2 were calculated, in a supercell of 56 atoms whose images lie 9.7 Å apart. There, at one mean-value k-point, away from Γ, VASP relaxed 33 defect structures with PBEsol, and then, with r²SCAN+rVV10, the best at each charge that the defect held. A relaxation stops, often at its first step in the second functional, once it is predicted to gain under 4 meV more in the first or 8 meV in the second, and that gain is counted. One that runs out of steps may have up to 50 meV left. The size correction (after Kumagai and Oba) uses a static permittivity of 10.6 to 11.9 by axis. Each of two sites of Sn had its own search through the charges. The numbers here are for the site Sn2, on which the defect costs least in r²SCAN+rVV10, to within 0.1 eV, in mid-gap.", "Aligned by the mean electrostatic potential, HSE06's valence-band top lies 0.27 eV below r²SCAN+rVV10's, and its conduction-band bottom 0.15 eV above r²SCAN+rVV10's, whose gap is 2.07 eV with the supercell's settings. These values leave out spin–orbit coupling, which hardly changes the ground state's gap. Unless it is said below, a deep level stays put while those edges move, so its depth changes by that edge's shift.", "With r²SCAN+rVV10, VASP also relaxed the states that are stable or nearly so in a larger supercell, of 112 atoms whose images lie 12.7 Å apart, and corrected them likewise. That changed their energies by +0.14 eV at −2. The results include those changes, while the structures and any other state's energy are the first cell's. Counting from the valence-band top, the first cell alone gave (0/−1) not settled; (−1/−2) not settled. A still larger cell might move the formation energy by up to as much again, either way.", "The level (−1/−2) isn't settled: at a charge of −1, its hole might trap itself in so polar a crystal, and no distortion that would trap it was calculated. It isn't known whether the defect can turn positive.", "At a charge of −2, its 3 nearest O (at first 2.07 to 2.11 Å away) move about 0.15 Å outwards.", "These energies put the crystal 25 meV per atom above its competing phases of other formulas, which is within the functional's error, so it is taken as level with them, which narrows the chemical potentials' range or fixes them.", "The levels on the other site are only for information, and are from r²SCAN+rVV10's energies in the first supercell, counted from HSE06's valence-band top. On Sn1 it costs 0.07 eV more in mid-gap, and has (+2/0) at 0.29 eV; (0/−2) unsettled at 0.39 eV. So a lower state on another site may have been missed.", "These further numbers aren't settled. A state at a charge of −1 isn't counted, since a carrier might trap itself more deeply. If it is counted, then by r²SCAN+rVV10's own states, at +2, +1, 0, −1 and −2, (0/−1) lies 1.40 eV inside the valence band, and (−1/−2) lies 0.51 eV above the valence-band top. A carrier in a wide orbital is counted from its band edge there, and moves with it from r²SCAN to HSE06. The energy of so spread a hole depends on the cell. At its one k-point, the perfect crystal's highest filled level lies 0.26 eV below the valence-band top.", "These numbers aren't settled, and are only for information. With the Fermi level at the valence-band top, the formation energy came out at 7.68 eV at a charge of +2, 7.20 eV at +1, 5.70 eV or less at 0 and 5.91 eV or less at −1. A bound isn't a run's energy, but that of the next charge with a weakly bound carrier added."]}, "run_times": {"this_property": ["Our DFT code, r²SCAN single point, 2 runs (14 atoms): 6 s (48 k-points) and 15 s (160 k-points) on 4 vCPUs.", "Our DFT code, r²SCAN single point with band energies, 4 runs (14 atoms): from 7 s (48 k-points, bands at 24 k-points) to 20 s (48 k-points, bands at 97 k-points) on 4 vCPUs, summing to 46 s.", "Our DFT code, HSE06 single point with band energies (14 atoms, 48 k-points, bands at 7 k-points): 1.8 min on 16 vCPUs (AMD EPYC).", "Our DFT code, r²SCAN DFPT Γ-point phonons, permittivity and Born charges with their ground state (14 atoms, 72 k-points, further k-points of its own for the field's response): 45 s on 16 vCPUs (AMD EPYC).", "pydefect, finite-size charge corrections, 37 runs: 2 to 3 s each on 4 vCPUs, summing to 79 s.", "Its runs, timed or not, include those on the perfect crystal, and any on an element, but not those behind its hull of competing phases."]}}